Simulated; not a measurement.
{"formula": "C26H22O10", "space_group": "P-1", "property": "relaxed structure and formation energy", "method": {"name": "r²SCAN+rVV10", "program": "dft", "known_error": "On molecular and organic crystals with hydrogen in our tests, none with a Hubbard U, it put 14 formation energies 0.1 eV per atom below their measured enthalpies, and made volumes 5% too small, on average. Its competing phases and elements may have used any of our builds. Put on one zero, their energies agreed within 0.13 meV per atom in nine of ten, but about one magnetic run in fifty ended in another state."}, "notes": ["The hull is built from a list of measured and predicted phases of these elements, in the same method. Most of those were relaxed by a learned potential and then loosely by DFT, which in a few left the potential's cell as it was.", "The formation energy leaves out zero-point energy, which matters with so much hydrogen.", "The cohesive energy is relative to free atoms, and not to free molecules.", "An organic compound can lie far above the hull and still keep, since its bonds change only over high barriers.", "The groups are judged by their atoms' distances, and leave out bonds to metals.", "A label such as C1 counts that element's sites, in the structure's order.", "The formation energy is relative to graphite, H₂ molecules and O₂ molecules.", "Our list of phases has no other structure of this formula, so none was compared.", "In a crystal of molecules, the gap in r²SCAN+rVV10 was typically 35 to 45% narrower than by G₀W₀ in our tests."], "values": {"formation_energy_eV_per_atom": -0.372, "energy_above_hull_meV_per_atom": 191, "cohesive_energy_eV_per_atom": 5.2, "band_gap_eV": 2.77, "gap_is_direct": false, "least_direct_gap_eV": 2.79, "density_g_per_cm3": 1.48, "volume_Å3_per_atom": 9.58, "magnetic_order": "none", "covalent_groups_of_non_metals_per_formula_unit": {"C22H14O6": 1, "C2H4O2": 2}, "dimensions_of_bonding": 0, "is_polar": false, "nearest_neighbours_Å": {"H–O": 1.01, "C–H": 1.08, "C–O": 1.22, "C–C": 1.39}, "neighbours": {"C1, C2, C3, C7, C9 and C11": "1 H at 1.08 Å and 2 C at 1.39 to 1.40 Å (C–C–C 120 to 121°)", "C4, C5 and C6": "3 C at 1.39 to 1.51 Å", "C8": "3 H at 1.09 Å and 1 C at 1.49 Å", "C10": "1 O at 1.22 Å and 2 C at 1.48 and 1.51 Å", "C12 and C13": "2 O at 1.23 to 1.32 Å (123 to 124° apart) and 1 C at 1.48 to 1.49 Å", "H1, H2, H3, H4, H5, H6, H7, H9 and H11": "1 C at 1.08 to 1.09 Å", "H8 and H10": "1 O at 1.01 to 1.02 Å, facing 1 O at 1.54 to 1.61 Å (O–H···O 175 to 176°)", "O1 and O2": "1 H at 1.01 to 1.02 Å and 1 C at 1.31 to 1.32 Å", "O3, O4 and O5": "1 C at 1.22 to 1.23 Å"}, "lowest_mixture_of_other_formulas": [{"formula": "H2O", "space_group": "R-3", "share_of_atoms": 0.517, "formation_energy_eV_per_atom": -1.067, "structure_is_from": "the Materials Project"}, {"formula": "C", "share_of_atoms": 0.44}, {"formula": "CH4", "space_group": "I-43m", "share_of_atoms": 0.043, "formation_energy_eV_per_atom": -0.258, "structure_is_from": "the Materials Project"}], "energy_above_that_mixture_meV_per_atom": 191}, "structure": {"cell": {"a": 5.47, "b": 9.618, "c": 11.114, "alpha": 78.72, "beta": 77.08, "gamma": 81.35}, "sites": [["C", "2i", 0.0082, 0.3709, 0.0808], ["C", "2i", 0.0843, 0.0059, 0.6955], ["C", "2i", 0.1124, 0.1941, 0.8049], ["C", "2i", 0.1219, 0.6117, 0.0159], ["C", "2i", 0.1304, 0.8228, 0.1244], ["C", "2i", 0.1307, 0.4808, 0.0971], ["C", "2i", 0.1585, 0.0106, 0.2348], ["C", "2i", 0.1715, 0.6644, 0.4553], ["C", "2i", 0.2189, 0.1082, 0.7154], ["C", "2i", 0.2474, 0.7372, 0.0249], ["C", "2i", 0.2646, 0.9259, 0.1447], ["C", "2i", 0.2839, 0.4543, 0.1951], ["C", "2i", 0.3185, 0.6337, 0.5568], ["H", "2i", 0.0204, 0.2693, 0.1426], ["H", "2i", -0.0081, 0.7255, 0.4879], ["H", "2i", 0.1308, 0.5673, 0.4311], ["H", "2i", 0.1694, 0.9388, 0.6258], ["H", "2i", 0.2192, 0.2723, 0.8216], ["H", "2i", 0.2651, 0.0898, 0.2495], ["H", "2i", 0.2712, 0.7299, 0.3731], ["H", "2i", 0.3696, 0.3207, 0.3358], ["H", "2i", 0.4064, 0.1214, 0.6601], ["H", "2i", 0.3973, 0.4961, 0.6968], ["H", "2i", 0.4531, 0.9378, 0.0903], ["O", "2i", 0.238, 0.3415, 0.2806], ["O", "2i", 0.2984, 0.5077, 0.628], ["O", "2i", 0.4418, 0.5337, 0.1944], ["O", "2i", 0.4304, 0.7708, 0.9446], ["O", "2i", 0.4465, 0.7207, 0.5734]], "relaxed_in": "r²SCAN+rVV10", "before_relaxation": {"source": "a measured one from the Crystallography Open Database", "space_group": "P-1", "cell": {"a": 5.638, "b": 9.889, "c": 11.387, "alpha": 79.6, "beta": 78.92, "gamma": 83.76}, "sites": [["C", "2i", 0.0101, 0.3752, 0.0741], ["C", "2i", 0.0811, 0.01, 0.7134], ["C", "2i", 0.1023, 0.2012, 0.813], ["C", "2i", 0.1213, 0.608, 0.0193], ["C", "2i", 0.1294, 0.819, 0.1227], ["C", "2i", 0.1316, 0.4806, 0.0944], ["C", "2i", 0.1484, 0.0088, 0.2233], ["C", "2i", 0.1568, 0.6796, 0.4708], ["C", "2i", 0.2075, 0.1153, 0.7296], ["C", "2i", 0.2459, 0.7322, 0.0315], ["C", "2i", 0.2532, 0.9244, 0.1413], ["C", "2i", 0.2782, 0.4523, 0.1933], ["C", "2i", 0.3126, 0.6416, 0.5652], ["H", "2i", 0.0169, 0.2904, 0.1248], ["H", "2i", 0.0318, 0.7484, 0.4946], ["H", "2i", 0.0842, 0.5994, 0.462], ["H", "2i", 0.1526, 0.9514, 0.6591], ["H", "2i", 0.187, 0.2715, 0.8254], ["H", "2i", 0.2333, 0.0789, 0.236], ["H", "2i", 0.2537, 0.7156, 0.3949], ["H", "2i", 0.3492, 0.3286, 0.3116], ["H", "2i", 0.362, 0.1287, 0.685], ["H", "2i", 0.3899, 0.5125, 0.6787], ["H", "2i", 0.4086, 0.9381, 0.0979], ["O", "2i", 0.2457, 0.3414, 0.2683], ["O", "2i", 0.3013, 0.5214, 0.6281], ["O", "2i", 0.4262, 0.5368, 0.1983], ["O", "2i", 0.4308, 0.7611, 0.9604], ["O", "2i", 0.4476, 0.7272, 0.5794]]}}, "measured": ["Measured at 298 K: a = 5.638 Å, b = 9.889 Å, c = 11.387 Å, α = 79.60°, β = 78.92° and γ = 83.76° (Acta Crystallographica E, 2006; COD 2210663). The relaxed volume is 9.1% smaller. In the measured cell, the relaxed fractional coordinates put every atom but H within 0.25 Å of its measured place, and every H within 0.53 Å. A measured place of H is often rough, above all where it was found with X-rays, which hardly see H and put it too near the atom that it is bonded to."], "notes_on_the_results": {"notes": ["DFT reaches this structure both by itself and after a learned potential has taken the relaxation's first steps. No distortion of lower symmetry was looked for, except any that an order of spins or orbitals brings, so the crystal may be unstable against one.", "Its volume ends 9% smaller than in the measured structure from which it began. The calculation leaves out thermal and zero-point expansion.", "The strongest bonds, judged by their lengths, form separate C₂₂H₁₄O₆ and C₂H₄O₂ groups, and the shortest contact between those is H–O at 1.54 Å. Between atoms other than H it is O–O at 2.56 Å.", "No moments survive from a start with parallel spins.", "The band gap is indirect, from the zone-boundary point k = (0.5, 0.5, 0) to the zone-boundary point k = (0.5, 0, 0.5). The least direct gap lies at the zone-boundary point k = (0.5, 0.5, 0.5). Here k is in the reciprocal axes of the conventional cell."]}, "run_times": {"relaxation_and_ground_state": ["The learned potential PET-MAD, first guess at the structure, which DFT may not use (58 atoms): 39 s on 4 vCPUs (AMD EPYC).", "r²SCAN+rVV10 single point, 2 runs (58 atoms, 16 k-points, spin-polarised): 13 to 16 s each on 16 vCPUs (AMD EPYC).", "r²SCAN+rVV10 relaxation, 5 runs (58 atoms): from 9 s (12 k-points, 2 steps) to 44 s (16 k-points, 17 steps) on 16 vCPUs (AMD EPYC), summing to 2.0 min.", "r²SCAN+rVV10 single point with band energies, 2 runs (58 atoms, 16 k-points): 11 s (bands at 36 k-points) and 23 s (bands at 80 k-points) on 16 vCPUs (AMD EPYC).", "Together these used 51 vCPU-minutes."]}}